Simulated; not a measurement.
{"formula": "MgMnGe2O6", "space_group": "C2/c", "property": "phonon spectrum", "method": {"name": "harmonic phonons by finite displacements in r²SCAN+U", "program": "The DFT code for the forces and phonopy 4.13 for the interpolation, with our own scripts for the force constants and sums", "known_error": "In our tests of r²SCAN on magnetic insulators, mostly with a U, the highest optical frequency at Γ, without any longitudinal shift, was typically 1% from the measured one and at worst 35% (17 crystals), and the entropy, which lacks the spins' part, up to 22% too low (4)."}, "notes": ["The force constants are from frozen waves at 6 distinct wavevectors, on a superlattice that is at least 10 Å across.", "The LO–TO splitting is from Born charges and ε∞ found by perturbation theory with PBEsol+U, on the crystal as relaxed in PBEsol+U, with a U of 3.9 eV on Mn, so the longitudinal modes and the highest frequency are less sure than the rest.", "The optical frequencies at Γ are without the shift of the longitudinal modes.", "The sums over the modes are given whether or not the crystal survives to each temperature, and leave out anharmonicity, thermal expansion and the spins' part.", "An instability between the calculated wavevectors could be missed, as could a weak one to a uniform strain.", "The Debye temperature is that of a Debye spectrum with the same mean frequency, and can lie far from the usual one, which rests on the sound waves.", "The dispersion's lines are in the reciprocal axes of the conventional cell, and run from Γ up to the wave that doubles the primitive cell. A point with * is interpolated, which is least sure for the lowest branches, and can make a real mode imaginary. At ζ = 0 the longitudinal modes have their shift for that direction.", "Wavevectors q are in the reciprocal axes of the conventional cell.", "The remaining notes are on the crystal's structure and ground state.", "In our tests on oxides of divalent Mn or Ni, the gap in r²SCAN with a U was mostly too narrow, by up to 1.8 eV.", "r²SCAN+U can choose the wrong magnetic order, or give one to a crystal that really has none."], "caution": "The crystal's structure or ground state is in some doubt; see the notes after the results.", "values": {"has_imaginary_modes": false, "highest_frequency_cm-1": 893, "optical_frequencies_at_gamma_cm-1": [99, 118, 143, 145, 147, 166, 167, 174, 179, 192, 199, 201, 238, 244, 248, 255, 256, 266, 271, 272, 284, 290, 291, 292, 295, 314, 318, 325, 355, 358, 359, 374, 381, 390, 397, 402, 439, 446, 450, 466, 470, 530, 556, 573, 582, 676, 676, 701, 711, 739, 764, 775, 785, 829, 840, 841, 846], "highest_longitudinal_frequency_at_gamma_cm-1": 884, "frequencies_at_zone_boundary_cm-1": {"q = (1/2, 1/2, 0)": [75, 80, 88, 90, 130, 134, 138, 152, 171, 173, 176, 186, 188, 201, 214, 218, 229, 244, 247, 247, 269, 270, 282, 284, 285, 292, 298, 304, 313, 331, 337, 343, 358, 374, 386, 386, 389, 409, 423, 424, 453, 458, 466, 472, 537, 558, 569, 593, 675, 676, 710, 713, 764, 772, 784, 789, 826, 836, 845, 886], "q = (1, 0, 0)": [94, 102, 107, 109, 110, 129, 140, 153, 163, 174, 182, 183, 193, 195, 213, 215, 218, 245, 245, 254, 260, 264, 269, 276, 284, 298, 306, 321, 324, 328, 339, 341, 366, 369, 377, 393, 396, 406, 408, 412, 464, 464, 467, 474, 526, 560, 561, 598, 674, 677, 706, 739, 750, 759, 775, 812, 825, 830, 838, 893], "q = (0, 0, 1/2)": [96, 96, 112, 112, 134, 134, 146, 146, 175, 175, 182, 182, 185, 185, 224, 224, 230, 230, 238, 238, 252, 252, 268, 268, 281, 281, 303, 303, 321, 321, 333, 333, 363, 363, 384, 384, 404, 404, 426, 426, 441, 441, 500, 500, 562, 562, 575, 575, 693, 693, 716, 716, 763, 763, 787, 787, 833, 833, 847, 847], "q = (1/2, 1/2, 1/2)": [107, 109, 119, 139, 141, 144, 144, 147, 157, 163, 176, 179, 192, 197, 207, 215, 226, 229, 233, 240, 257, 263, 264, 274, 283, 293, 296, 316, 322, 325, 344, 344, 350, 353, 373, 388, 395, 396, 413, 437, 437, 444, 490, 507, 555, 562, 578, 584, 692, 696, 713, 715, 762, 764, 780, 787, 832, 838, 845, 853], "q = (1, 0, 1/2)": [122, 122, 131, 131, 141, 141, 151, 151, 157, 157, 164, 164, 197, 197, 212, 212, 217, 217, 244, 244, 254, 254, 287, 287, 299, 299, 313, 313, 320, 320, 334, 334, 350, 350, 371, 371, 394, 394, 428, 428, 435, 435, 499, 499, 556, 556, 585, 585, 694, 694, 712, 712, 755, 755, 792, 792, 836, 836, 849, 849]}, "dispersion_cm-1": {"(ζ, 0, 0)": {"ζ = 0": [0, 0, 0, 99, 118, 143, 147, 147, 167, 168, 174, 179, 192, 199, 204, 238, 244, 255, 256, 262, 271, 272, 284, 290, 291, 291, 295, 314, 315, 318, 331, 358, 359, 363, 374, 390, 392, 397, 402, 439, 446, 450, 469, 470, 547, 556, 573, 582, 675, 676, 701, 711, 764, 775, 785, 807, 829, 840, 846, 871], "ζ = 1/2*": [60, 60, 103, 108, 119, 135, 144, 150, 150, 170, 170, 172, 203, 207, 213, 216, 242, 243, 246, 261, 265, 274, 274, 282, 286, 289, 302, 318, 322, 331, 343, 347, 348, 371, 372, 391, 393, 405, 409, 423, 452, 460, 467, 471, 541, 557, 564, 593, 675, 676, 708, 714, 763, 773, 774, 809, 827, 837, 839, 884], "ζ = 1": [94, 102, 107, 109, 110, 129, 140, 153, 163, 174, 182, 183, 193, 195, 213, 215, 218, 245, 245, 254, 260, 264, 269, 276, 284, 298, 306, 321, 324, 328, 339, 341, 366, 369, 377, 393, 396, 406, 408, 412, 464, 464, 467, 474, 526, 560, 561, 598, 674, 677, 706, 739, 750, 759, 775, 812, 825, 830, 838, 893]}, "(0, ζ, 0)": {"ζ = 0": [0, 0, 0, 99, 118, 143, 145, 147, 166, 167, 178, 179, 192, 199, 201, 244, 248, 252, 256, 256, 266, 271, 272, 284, 290, 291, 292, 295, 314, 318, 325, 355, 359, 374, 381, 390, 397, 400, 437, 439, 446, 466, 470, 478, 530, 556, 573, 594, 675, 676, 701, 739, 741, 764, 777, 785, 829, 840, 841, 883], "ζ = 1/2*": [58, 74, 101, 112, 115, 126, 134, 143, 172, 175, 180, 184, 191, 199, 207, 223, 237, 241, 247, 250, 260, 277, 278, 281, 281, 295, 299, 312, 315, 331, 331, 341, 365, 365, 382, 394, 397, 398, 424, 429, 456, 465, 469, 474, 527, 560, 570, 596, 675, 676, 704, 741, 742, 764, 775, 798, 825, 836, 841, 889], "ζ = 1": [94, 102, 107, 109, 110, 129, 140, 153, 163, 174, 182, 183, 193, 195, 213, 215, 218, 245, 245, 254, 260, 264, 269, 276, 284, 298, 306, 321, 324, 328, 339, 341, 366, 369, 377, 393, 396, 406, 408, 412, 464, 464, 467, 474, 526, 560, 561, 598, 674, 677, 706, 739, 750, 759, 775, 812, 825, 830, 838, 893]}, "(0, 0, ζ)": {"ζ = 0": [0, 0, 0, 99, 118, 143, 145, 147, 166, 167, 174, 179, 192, 199, 204, 238, 244, 249, 255, 256, 266, 271, 272, 284, 290, 291, 292, 295, 314, 318, 346, 355, 358, 359, 374, 390, 397, 402, 413, 439, 446, 450, 470, 498, 555, 556, 573, 582, 675, 701, 711, 716, 764, 769, 775, 785, 829, 840, 846, 864], "ζ = 1/4*": [57, 61, 103, 113, 127, 139, 140, 154, 162, 163, 169, 176, 187, 205, 206, 219, 230, 240, 249, 252, 258, 260, 273, 277, 282, 294, 297, 307, 327, 328, 339, 342, 356, 359, 381, 387, 394, 407, 413, 429, 444, 447, 485, 505, 549, 566, 573, 582, 682, 699, 713, 717, 763, 766, 780, 786, 831, 838, 842, 859], "ζ = 1/2": [96, 96, 112, 112, 134, 134, 146, 146, 175, 175, 182, 182, 185, 185, 224, 224, 230, 230, 238, 238, 252, 252, 268, 268, 281, 281, 303, 303, 321, 321, 333, 333, 363, 363, 384, 384, 404, 404, 426, 426, 441, 441, 500, 500, 562, 562, 575, 575, 693, 693, 716, 716, 763, 763, 787, 787, 833, 833, 847, 847]}}, "density_of_states": {"bin_width_cm-1": 50, "percent_of_modes": [0, 3, 9, 11, 10, 12, 9, 8, 7, 4, 2, 5, 0, 3, 4, 6, 6, 2]}, "mean_frequency_cm-1": 392, "mean_frequency_by_element_cm-1": {"Mg": 302, "Mn": 200, "Ge": 295, "O": 472}, "debye_temperature_of_the_mean_frequency_K": 753, "widest_gap_cm-1": 76, "branch_groups": [{"branches": 44, "range_cm-1": [0, 512], "kinetic_energy_percent": {"O": 50, "Ge": 23, "Mn": 14, "Mg": 13}}, {"branches": 4, "range_cm-1": [526, 598], "kinetic_energy_percent": {"O": 82, "Ge": 17}}, {"branches": 8, "range_cm-1": [674, 812], "kinetic_energy_percent": {"O": 88, "Ge": 11}}, {"branches": 4, "range_cm-1": [825, 893], "kinetic_energy_percent": {"O": 87, "Ge": 13}}], "zero_point_energy_meV_per_atom": 73.0, "vibrational_free_energy_meV_per_atom": {"50 K": 73, "100 K": 72, "200 K": 64, "298 K": 50, "600 K": -30, "1000 K": -190}, "vibrational_entropy_J_per_K_mol_atoms": {"50 K": 0.7, "100 K": 3.7, "200 K": 11.0, "298 K": 17.5, "600 K": 32.1, "1000 K": 44.1}, "isochoric_heat_capacity_J_per_K_mol_atoms": {"50 K": 2.0, "100 K": 7.0, "200 K": 14.3, "298 K": 18.3, "600 K": 22.8, "1000 K": 24.1}, "isochoric_specific_heat_at_298_K_J_per_g_K": 0.571, "mean_on_site_force_constant_N_per_m": {"Mg": 149, "Mn": 155, "Ge": 567, "O": 257}, "rms_displacement_along_one_axis_at_298_K_Å": {"Mg": 0.08, "Mn": 0.077, "Ge": 0.064, "O": 0.08}, "rms_displacement_along_one_axis_at_0_K_Å": {"Mg": 0.052, "Mn": 0.043, "Ge": 0.035, "O": 0.055}, "rms_displacement_by_axis_at_298_K_Å": {"Mg": {"a": 0.087, "b": 0.082, "c": 0.073}, "Mn": {"a": 0.085, "b": 0.073, "c": 0.074}, "Ge": {"a": 0.063, "b": 0.068, "c": 0.063}, "O": {"a": 0.082, "b": 0.082, "c": 0.077}}}, "structure": {"cell": {"a": 9.729, "b": 9.165, "c": 5.192, "beta": 100.08}, "sites": [["Mg", "4e", 0, 0.2272, 0.25], ["Mn", "4e", 0, 0.593, 0.25], ["Ge", "8f", 0.1977, 0.0935, 0.786], ["O", "8f", 0.1147, 0.2358, 0.6115], ["O", "8f", 0.1206, 0.4024, 0.1429], ["O", "8f", 0.1407, 0.0688, 0.0974]], "relaxed_in": "r²SCAN+U (U = 1.7 eV on Mn)", "starting_structure": "a calculated one from the Materials Project"}, "ground_state": {"method": "r²SCAN+U", "program": "dft", "energy_above_hull_meV_per_atom": 16, "magnetic_order": "antiferromagnetic"}, "notes_on_the_results": {"notes": ["The zone's boundary is listed only where a wave doubles the cell. The softest mode there has 47% of its kinetic energy on Ge, 26% on Mn and 22% on O.", "The forces are those of its calculated antiferromagnetic order at 0 K.", "The remaining notes are on the crystal's structure and ground state.", "The crystal lies 16 meV per atom above another structure of this formula, one built by analogy with a form of CaMgGe₂O₆, in space group C2/c too but with its atoms arranged differently."]}, "run_times": {"this_property": ["r²SCAN+U single point, 139 runs (spin-polarised): from 24 s (20 atoms, 128 k-points) to 1.8 min (40 atoms, 64 k-points) on 16 vCPUs, summing to 2.3 h.", "PBEsol+U single point (20 atoms, 48 k-points, spin-polarised): 22 s on 4 vCPUs (AMD EPYC).", "PBEsol+U single point (20 atoms, 196 k-points, spin-polarised): 21 s on 16 vCPUs (AMD EPYC).", "PBEsol+U relaxation (20 atoms, 48 k-points, spin-polarised, 5 steps): 15 s on 16 vCPUs (AMD EPYC).", "PBEsol+U single point with band energies, 2 runs (20 atoms, 196 k-points, spin-polarised): 19 s (bands at 15 k-points) and 36 s (bands at 97 k-points) on 16 vCPUs (AMD EPYC).", "PBEsol+U DFPT permittivity and Born charges with their ground state (20 atoms, 75 k-points, further k-points of its own for the field's response, spin-polarised): 87 s on 16 vCPUs (AMD EPYC).", "phonopy, phonon spectrum and thermal properties from given force constants (20 atoms): 7 s on 4 vCPUs (AMD EPYC).", "phonopy, phonon density of states from given force constants (20 atoms): 4 s on 4 vCPUs (AMD EPYC).", "phonopy, phonon dispersion from given force constants (20 atoms): 3 s on 4 vCPUs (AMD EPYC).", "Together these used 38 vCPU-hours."]}}